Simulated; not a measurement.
{"formula": "CuMgZn2Se4", "space_group": "I-42m", "property": "lattice thermal conductivity", "of": {"temperature_K": 300}, "method": {"name": "the phonons' Boltzmann equation with three-phonon, four-phonon and isotope scattering but none by electrons, and wave-like tunnelling between branches, on forces from r²SCAN", "program": "The DFT code, phono3py 4.13 and FourPhonon 1.3, with our own scripts for the force constants", "known_error": "In our test on six metals, against the lattice's part in published calculations that have the electrons' scattering, three came within 15% and three were about 2 to 4 times too high, and four carbides and nitrides that we checked for their high values were 4 to 9 times too high."}, "notes": ["Mg and Zn are ordered here on sites with like surroundings, over which a real sample may mix them at random. The conductivity is the ordered model's. Scattering by disorder is left out, so the disordered alloy's may be several times lower, above all where it mixes unlike masses.", "The conductivity is a mean over directions, for the perfect lattice as it is at 0 K, whether or not that survives to this temperature.", "The force constants were fitted to the forces in 140 randomly displaced supercells, without the long-range forces of Born charges, which need a gap.", "In r²SCAN the crystal has no gap, or one of under 0.1 eV. Heat that electrons carry, which is most of a good metal's, is left out, and so is their scattering of phonons. In our test, InAs, InSb and black phosphorus, whose calculated gaps are under 0.1 eV, came within 13% of their measured conductivities. Cu, TiC and θ-TaN came within 15% of the lattice's part in published calculations that have that scattering, but W was 4 times as high. Al was about 2 to 3.5 times as high as published even without it. TiN, HfN, TaC and NbC, which were checked for their high values, were 4 to 9 times as high as published lattice parts.", "The strongest bonds set the cubic forces' share, which says little of a loosely held atom.", "The carriers' medians are weighted by the heat that each mode carries, and that of the free path needn't be the product of the other two. These medians follow whichever modes still carry the heat, so more scattering can raise them.", "Branches are counted from the lowest at each wavevector.", "The phonons' mesh has 1,210 wavevectors, and a listed mode's share of the heat is that of all its equivalent wavevectors together. The modes nearest Γ also stand for the longer waves that the mesh misses, so their shares, and those of the lowest frequencies, depend on the mesh. The four-phonon rates are sampled at random, so the lifetime and share of a mode that is scattered mostly that way can be far off.", "Tunnelling between branches is in the conductivity, and is left out of the shares of the heat and of the medians.", "The grains' walls are taken to scatter every phonon. The values by axis within one grain include tunnelling.", "The heat capacity and the diffusivity too are the vibrations' alone.", "The supercells' electrons are smeared by 0.2 eV, which weakens any anomaly that comes from the Fermi surface.", "Wavevectors q are in the reciprocal axes of the conventional cell."], "caution": "Some of these results are doubtful; see the notes after them.", "structure": {"cell": {"a": 5.645, "c": 11.55}, "sites": [["Cu", "2a", 0, 0, 0], ["Mg", "2b", 0, 0, 0.5], ["Zn", "4d", 0, 0.5, 0.25], ["Se", "8i", 0.2371, 0.2371, 0.1273]], "relaxed_in": "r²SCAN", "starting_structure": "a calculated one from the Alexandria database"}, "values": {"conductivity_W_per_m_K": 9.3, "conductivity_by_axis_W_per_m_K": {"a": 9.3, "b": 9.3, "c": 9.2}, "isotopically_pure_conductivity_W_per_m_K": 9.5, "conductivity_in_100_nm_grains_W_per_m_K": 4.6, "conductivity_by_axis_within_one_100_nm_grain_W_per_m_K": {"a": 4.7, "b": 4.7, "c": 4.4}, "frequency_below_which_heat_is_carried_in_100_nm_grains_cm-1": {"50%": 51, "90%": 107}, "percent_of_heat_by_the_lowest_three_branches_in_100_nm_grains": 63, "lattice_thermal_diffusivity_mm2_per_s": 5.5, "isochoric_heat_capacity_MJ_per_m3_K": 1.7, "heat_carriers": {"median_free_path_nm": 100, "median_speed_km_per_s": 2.1, "median_lifetime_ps": 46, "percent_of_heat_capacity_that_carries_half_the_heat": 1.0}, "frequency_below_which_heat_is_carried_cm-1": {"50%": 36, "90%": 82}, "percent_of_heat_by_frequency_cm-1": {"0 to 20": 16, "20 to 40": 38, "40 to 60": 25, "60 to 80": 11, "80 to 100": 5, "100 to 120": 3, "over 120": 4}, "percent_of_heat_by_branch": {"1": 25, "2": 29, "3": 26, "4": 3, "5": 2, "6": 3, "7 to 24": 12}, "modes_that_carry_the_most_heat": [{"branch": 3, "at": "q = (1/11, 0, 1/5)", "equivalent_wavevectors": 8, "frequency_cm-1": 34, "speed_km_per_s": 4.1, "lifetime_ps": 110, "percent_of_heat": 4.7}, {"branch": 3, "at": "q = (1/11, 0, 0)", "equivalent_wavevectors": 4, "frequency_cm-1": 20, "speed_km_per_s": 3.8, "lifetime_ps": 210, "percent_of_heat": 4.5}, {"branch": 3, "at": "q = (1/11, 1/11, 0)", "equivalent_wavevectors": 4, "frequency_cm-1": 32, "speed_km_per_s": 4.1, "lifetime_ps": 150, "percent_of_heat": 3.1}, {"branch": 2, "at": "q = (1/11, 0, 0)", "equivalent_wavevectors": 4, "frequency_cm-1": 12, "speed_km_per_s": 2.2, "lifetime_ps": 430, "percent_of_heat": 3.1}, {"branch": 3, "at": "q = (1/11, 1/11, 1/5)", "equivalent_wavevectors": 8, "frequency_cm-1": 42, "speed_km_per_s": 4.2, "lifetime_ps": 62, "percent_of_heat": 2.5}, {"branch": 2, "at": "q = (1/11, 0, 1/5)", "equivalent_wavevectors": 8, "frequency_cm-1": 17, "speed_km_per_s": 2.2, "lifetime_ps": 190, "percent_of_heat": 2.4}, {"branch": 3, "at": "q = (0, 0, 1/5)", "equivalent_wavevectors": 2, "frequency_cm-1": 23, "speed_km_per_s": 4.0, "lifetime_ps": 160, "percent_of_heat": 2.0}, {"branch": 1, "at": "q = (1/11, 0, 0)", "equivalent_wavevectors": 4, "frequency_cm-1": 11, "speed_km_per_s": 2.1, "lifetime_ps": 300, "percent_of_heat": 1.9}], "heat_capacity_weighted_anharmonic_linewidth_percent_of_frequency": 1.5, "cubic_forces_at_classical_thermal_displacements_percent_of_harmonic": 25, "four_phonon_percent_of_heat_carrying_phonons_scattering": 18, "tunnelling_percent_of_conductivity": 1}, "ground_state": {"method": "r²SCAN", "program": "dft", "energy_above_hull_meV_per_atom": 76, "magnetic_order": "none"}, "notes_on_the_results": {"notes": ["Its phonons live so long that scattering by electrons, which is left out, may well dominate. So the conductivity may be several times too high, and fall too fast with temperature.", "The conductivity would be 23% higher without four-phonon scattering, and 1% lower in the relaxation-time approximation.", "Our own correction for the longest sound waves, which phono3py's mesh samples poorly, gives 12% of the conductivity.", "By the fitted force constants, the lowest optical mode at Γ is 73 cm⁻¹, moving the atoms mostly perpendicular to c, with 44% of its kinetic energy on Se, 29% on Zn and 23% on Cu; and the lowest mode of the waves that double the cell, at q = (1/2, 1/2, 0), is 47 cm⁻¹, moving the atoms mostly perpendicular to c, with 51% of its kinetic energy on Se and 49% on Zn. A mode can be low because its atoms are heavy, so these shares needn't show which atom is held most loosely.", "A separate calculation of its harmonic spectrum, by frozen waves, found no imaginary mode at its own wavevectors."]}, "run_times": {"this_property": ["Drawing of randomly displaced supercells: 1 s on 4 vCPUs (AMD EPYC).", "r²SCAN single point, 144 runs: from 8 s (24 atoms, 32 k-points) to 78 s (40 atoms, 60 k-points) on 16 vCPUs, summing to 68 min.", "phono3py and FourPhonon, phonon Boltzmann transport with three-phonon scattering and randomly sampled four-phonon processes, after a fit of force constants to given forces (8 atoms, 1,210 three-phonon q-points): 2.2 min on 16 vCPUs (Intel Xeon).", "Together these used 19 vCPU-hours."]}}